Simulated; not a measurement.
{"formula": "FePd4Cu4", "space_group": "I4/mmm", "property": "plasma frequency and Fermi velocity", "method": {"name": "r²SCAN", "program": "The DFT code and BoltzTraP2 26.3.1", "known_error": "In our tests on 28 metals, its plasma frequencies missed the measured ones by 13% in the median and were mostly too high, most of all in the magnets Fe and FeSn, at 1.7 and 2.6 times the measured."}, "notes": ["BoltzTraP2 interpolated the bands from 210 irreducible k-points. The sums over the Fermi surface are at 300 K, without spin–orbit coupling. The plasma frequency is Drude's, unscreened. All electrons are taken to have one mean free path λ, which isn't calculated. Correlations that make electrons heavier are left out.", "These are the figures of the magnetic order that is given, and can change much with that order.", "The remaining notes are on the crystal's structure and ground state.", "r²SCAN puts the magnetic metals Cr, Fe and Co too low in energy beside many of their compounds, so one that has been made can seem unstable, most of all where that element is among its competing phases.", "r²SCAN can give a metal moments that are too large, or that the real one lacks, and can choose the wrong order."], "values": {"plasma_frequency_eV": 5.71, "rms_fermi_velocity_1e5_m_per_s": 6.75, "resistivity_times_mean_free_path_1e-16_ohm_m2": 11.9, "lowest_plasma_frequency_eV": 5.67, "highest_plasma_frequency_eV": 5.77, "resistivity_times_mean_free_path_along_best_axis_1e-16_ohm_m2": 10.8, "resistivity_times_mean_free_path_along_worst_axis_1e-16_ohm_m2": 12.5, "spin_polarisation_of_current_percent": 52}, "structure": {"cell": {"a": 7.835, "c": 3.869}, "sites": [["Fe", "2a", 0, 0, 0], ["Pd", "8i", 0.3196, 0, 0], ["Cu", "8h", 0.3368, 0.3368, 0]], "relaxed_in": "r²SCAN", "starting_structure": "a calculated one from the Alexandria database"}, "ground_state": {"method": "r²SCAN", "program": "dft", "energy_above_hull_meV_per_atom": 41, "magnetic_order": "ferromagnetic"}, "notes_on_the_results": {"notes": ["The plasma frequency is 5.67 eV in the ab plane and 5.77 along c, with a root mean square of 5.71.", "The resistivity times λ is 12.5 × 10⁻¹⁶ Ω m² in the ab plane and 10.8 along c, with a harmonic mean of 11.9.", "The mean plasma frequency is 4.97 eV for the majority spin and 2.80 eV for the minority spin, which add in squares. In these sums the two spins have 0.14 and 0.22 states per eV and atom, with root-mean-square velocities of 9.35 and 4.26 × 10⁵ m/s. With one relaxation time, the current's spin polarisation is 52%, in favour of the majority spin."]}, "run_times": {"this_property": ["r²SCAN single point with band energies, 3 runs (9 atoms, 1,280 k-points, spin-polarised): from 21 s (bands at 78 k-points) to 38 s (bands at 320 k-points) on 16 vCPUs (AMD EPYC), summing to 90 s.", "BoltzTraP2, band interpolation and Boltzmann transport, 2 runs (9 atoms, 13 bands): 26 s (210 irreducible k-points) and 27 s (78 irreducible k-points) on 4 vCPUs (AMD EPYC).", "Together these used 28 vCPU-minutes."]}}